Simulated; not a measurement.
{"formula": "Ba2RhZn", "space_group": "R3m", "property": "relaxed structure and formation energy", "method": {"name": "r²SCAN+rVV10", "program": "dft", "known_error": "On layered crystals in our tests, it missed measured formation enthalpies by 0.08 eV per atom and volumes by 1.9% on average. Its competing phases and elements may have used any of our builds. Put on one zero, their energies agreed within 0.13 meV per atom in nine of ten, but about one magnetic run in fifty ended in another state."}, "notes": ["A learned potential took the relaxation's first steps, and DFT finished it. No distortion of lower symmetry was looked for, except any that an order of spins or orbitals brings, so the crystal may be unstable against one.", "The hull is built from a list of measured and predicted phases of these elements, in the same method. Most of those were relaxed by a learned potential and then loosely by DFT, which in a few left the potential's cell as it was.", "In our tests the cohesive energies of 22 transition metals missed by 0.4 eV per atom on average, and a compound carries its elements' errors in proportion.", "The states at the Fermi level are averaged over about 0.1 eV.", "A label such as Ba1 counts that element's sites, in the structure's order.", "The formation energy is relative to bcc Ba, fcc Rh and hcp Zn."], "caution": "Some of these results are doubtful; see the notes after them.", "values": {"formation_energy_eV_per_atom": -0.318, "energy_above_hull_meV_per_atom": 0, "cohesive_energy_eV_per_atom": 3.31, "band_gap_eV": 0.0, "states_at_fermi_level_per_eV_per_atom": 0.74, "unenhanced_sommerfeld_coefficient_mJ_per_K2_per_mol_of_atoms": 1.74, "density_g_per_cm3": 5.19, "volume_Å3_per_atom": 35.41, "magnetic_order": "ferromagnetic", "kind_of_order_is_decided_in_this_method": false, "net_moment_μB_per_formula_unit": 0.59, "dimensions_of_bonding": 2, "is_polar": true, "nearest_neighbours_Å": {"Rh–Zn": 2.56, "Ba–Rh": 3.3, "Ba–Zn": 3.31}, "neighbours": {"Ba1": "3 Rh at 3.30 Å and 3 Zn at 3.31 Å", "Ba2": "3 Zn at 3.31 Å and 3 Rh at 3.32 Å", "Rh": "3 Zn at 2.56 Å and 6 Ba (3 at 3.30 and 3 at 3.32 Å)", "Zn": "3 Rh at 2.56 Å and 6 Ba at 3.31 Å"}, "lowest_mixture_of_other_formulas": [{"formula": "Ba4Rh", "space_group": "P3_121", "share_of_atoms": 0.463, "formation_energy_eV_per_atom": -0.175, "structure_is_by_analogy": true}, {"formula": "Ba3Rh4Zn4", "space_group": "I-43m", "share_of_atoms": 0.306, "formation_energy_eV_per_atom": -0.399, "structure_is_from": "OQMD"}, {"formula": "BaRhZn3", "space_group": "Imma", "share_of_atoms": 0.232, "formation_energy_eV_per_atom": -0.372, "structure_is_from": "OQMD"}], "energy_above_that_mixture_meV_per_atom": -29}, "structure": {"cell": {"a": 4.426, "c": 25.045}, "sites": [["Ba", "3a", 0, 0, 0], ["Ba", "3a", 0, 0, 0.1677], ["Rh", "3a", 0, 0, 0.4167], ["Zn", "3a", 0, 0, 0.7506]], "relaxed_in": "r²SCAN+rVV10", "before_relaxation": {"source": "a calculated one from the Alexandria database", "space_group": "R3m", "cell": {"a": 4.51, "c": 25.397}, "sites": [["Ba", "3a", 0, 0, 0], ["Ba", "3a", 0, 0, 0.1656], ["Rh", "3a", 0, 0, 0.4158], ["Zn", "3a", 0, 0, 0.7495]]}}, "notes_on_the_results": {"notes": ["The strongest bonds, judged by their lengths, form layers, and the shortest contact between those is Ba–Ba at 4.87 Å.", "Another structure of this formula, one from OQMD in space group P6_3/mmc, lies 3 meV per atom below the crystal, which counts as a tie, and has nearly the same volume.", "The magnetic order is undecided, since no order with opposed spins was tried. DFT often gives a metal weak moments that the real one lacks, so this one's may not be real."]}, "run_times": {"relaxation_and_ground_state": ["The learned potential PET-MAD, first guess at the structure, which DFT may not use (4 atoms): 11 s on 4 vCPUs (AMD EPYC).", "r²SCAN+rVV10 single point, 4 runs (4 atoms): from 9 s (64 k-points, spin-polarised) to 15 s (256 k-points, spin-polarised, light settings) on 4 vCPUs (AMD EPYC), summing to 43 s.", "r²SCAN+rVV10 relaxation, 3 runs (4 atoms): from 15 s (1,728 k-points, 4 steps) to 44 s (1,728 k-points, spin-polarised, 4 steps) on 16 vCPUs (AMD EPYC), summing to 80 s.", "r²SCAN+rVV10 relaxation (4 atoms, 338 k-points, 6 steps): 25 s on 4 vCPUs (AMD EPYC).", "r²SCAN+rVV10 single point with band energies (4 atoms, 1,728 k-points, bands at 180 k-points, spin-polarised): 35 s on 16 vCPUs (AMD EPYC).", "Together these used 36 vCPU-minutes."]}}